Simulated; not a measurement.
{"formula": "Fr2Np3O8(TeO3)2", "space_group": "P-1", "property": "relaxed structure and formation energy", "method": {"name": "r²SCAN", "program": "dft", "known_error": "On compounds of Pa to Cm in our tests, with or without rVV10, it missed over 50 measured formation enthalpies by 0.07 to 0.08 eV per atom and 147 volumes by 2.2% on average."}, "notes": ["DFT took every step of the relaxation. No distortion of lower symmetry was looked for, except any that an order of spins or orbitals brings, so the crystal may be unstable against one.", "The values with spin–orbit coupling rest on a further run, with no atom moved and the spins started along c. All the others leave it out. With Pa to Cm we haven't tested the coupling's effect on the formation energy against measurement, and it can differ much between functionals and between programs.", "The hull is built from a list of measured and predicted phases of these elements, in the same method. Most of those were relaxed by a learned potential and then loosely by DFT, which in a few left the potential's cell as it was.", "A label such as Np1 counts that element's sites, in the structure's order.", "Our list of phases has no other structure of this formula, so none was compared.", "Nearly all the compounds of Fr from which the hull is built are copies of like elements' compounds, so a missing competing phase is likelier than usual.", "A partly filled 5f shell has several states in r²SCAN, and a calculation can end in one that is up to 0.1 eV per atom above the lowest, with another gap and another ranking of the magnetic orders.", "The moments on neptunium are the spins alone, without the orbital moment, which opposes the spin and is usually as large or larger. The real moments on neptunium, and their order, may be quite different, or they may vanish.", "Francium and neptunium have no stable isotopes, so this crystal is radioactive.", "Its gap is called direct or indirect in the zone of the magnetic cell, which is twice as large as the crystal's primitive cell and folds its bands. r²SCAN puts the filled 5f levels of neptunium too high and the empty ones too low, so the real gap may be much wider than r²SCAN's, as it was by 1.5 to 2 eV in our tests of three dioxides.", "With spin–orbit coupling a gap in r²SCAN is usually too narrow, so it needn't be nearer the real one than the gap without.", "r²SCAN can choose the wrong magnetic order, or give one to a crystal that really has none."], "caution": "Some of these results are doubtful; see the notes after them.", "structure": {"cell": {"a": 6.944, "b": 7.833, "c": 8.739, "alpha": 111.94, "beta": 98.76, "gamma": 99.8}, "sites": [["Fr", "2i", 0.2925, 0.6402, 0.1888], ["Np", "1a", 0, 0, 0], ["Np", "2i", 0.4041, 0.817, 0.7749], ["Te", "2i", 0.1404, 0.3211, 0.4622], ["O", "2i", 0.0259, 0.7581, 0.7554], ["O", "2i", 0.0417, 0.1704, 0.9092], ["O", "2i", 0.2018, 0.5808, 0.5083], ["O", "2i", 0.319, 0.993, 0.0308], ["O", "2i", 0.3625, 0.2607, 0.3788], ["O", "2i", 0.3749, -0.0076, 0.6953], ["O", "2i", 0.4145, 0.6276, 0.8427]], "relaxed_in": "r²SCAN", "before_relaxation": {"source": "a guess, made by putting other elements into another crystal's structure, with its cell estimated from like compounds, by learned potentials and a fit to DFT's volumes", "space_group": "P-1", "cell": {"a": 7.032, "b": 7.831, "c": 8.773, "alpha": 111.92, "beta": 99.68, "gamma": 98.62}, "sites": [["Fr", "2i", 0.2988, 0.631, 0.1846], ["Np", "1a", 0, 0, 0], ["Np", "2i", 0.4059, 0.8217, 0.7736], ["Te", "2i", 0.1498, 0.3276, 0.4693], ["O", "2i", 0.0283, 0.7761, 0.7478], ["O", "2i", 0.0335, 0.1873, 0.9236], ["O", "2i", 0.194, 0.5847, 0.503], ["O", "2i", 0.3181, 0.9991, 0.0276], ["O", "2i", 0.369, 0.2729, 0.3792], ["O", "2i", 0.3863, 0.0016, 0.6927], ["O", "2i", 0.4066, 0.6273, 0.8418]]}}, "values": {"formation_energy_eV_per_atom": -2.396, "energy_above_hull_meV_per_atom": 0, "band_gap_eV": 1.11, "gap_is_direct": true, "least_direct_gap_eV": 1.11, "density_g_per_cm3": 6.44, "volume_Å3_per_atom": 20.1, "magnetic_order": "antiferromagnetic", "kind_of_order_is_decided_in_this_method": true, "net_moment_μB_per_formula_unit": 0.0, "formation_energy_with_spin_orbit_eV_per_atom": -2.41, "band_gap_with_spin_orbit_eV": 0.8, "dimensions_of_bonding": 3, "is_polar": false, "nearest_neighbours_Å": {"Np–O": 1.78, "Te–O": 1.86, "Fr–O": 3.08}, "neighbours": {"Fr": "8 O at 3.08 to 3.74 Å [2 more O at 3.88 to 3.97 Å]", "Np1": "6 O (2 at 1.80, 2 at 2.20 and 2 at 2.32 Å, the nearest two 180° apart) [NpO₆ octahedron, uneven bonds, angles 73 to 107°]", "Np2": "7 O (2 at 1.78 to 1.80 and 5 at 2.22 to 2.56 Å, the nearest two 175° apart) [distorted NpO₇ pentagonal bipyramid]", "Te": "3 O (1 at 1.86 and 2 at 1.88 Å) [TeO₃ trigonal pyramid]", "O1": "1 Te at 1.88 Å, 2 Np at 2.32 and 2.56 Å and 1 Fr at 3.74 Å", "O2": "1 Np at 1.80 Å and 2 Fr at 3.14 and 3.51 Å", "O3": "1 Te at 1.88 Å, 1 Np at 2.39 Å and 1 Fr at 3.13 Å", "O4": "3 Np (1 at 2.20, 1 at 2.22 and 1 at 2.37 Å)", "O5": "1 Te at 1.86 Å and 1 Np at 2.28 Å", "O6": "1 Np at 1.78 Å and 1 Fr at 3.08 Å", "O7": "1 Np at 1.80 Å and 2 Fr at 3.13 and 3.23 Å"}, "shortest_distances_of_other_pairs_Å": {"Np–Np": 3.76, "Fr–Te": 4.17}, "lowest_mixture_of_other_formulas": [{"formula": "FrNp2O6", "space_group": "P-1", "share_of_atoms": 0.536, "formation_energy_eV_per_atom": -3.03, "structure_is_by_analogy": true}, {"formula": "FrTe2O6", "space_group": "R-3m", "share_of_atoms": 0.179, "formation_energy_eV_per_atom": -1.271, "structure_is_by_analogy": true}, {"formula": "NpTeO5", "space_group": "Pbcm", "share_of_atoms": 0.167, "formation_energy_eV_per_atom": -2.197, "structure_is_by_analogy": true}, {"formula": "Fr2Te4O9", "space_group": "I-42d", "share_of_atoms": 0.119, "formation_energy_eV_per_atom": -1.308, "structure_is_by_analogy": true}], "energy_above_that_mixture_meV_per_atom": -23}, "notes_on_the_results": {"notes": ["Through its 6 O, Np1 shares edges with 2 Np, and corners with 2 Np (Np–O–Np 133°) and 2 Te. Through its 7 O, Np2 shares edges with 2 Np, and corners with 1 Np and 3 Te. Through its 3 O, Te shares corners with 4 Np. That count leaves out Fr.", "The formation energy is relative to bcc Fr (a calculated form, as the solid has never been made), α-Np, trigonal Te and O₂ molecules.", "The relaxed crystal is itself among the listed phases, one built by analogy with a form of Cs₂U₃Te₂O₁₄.", "Its band edges weren't searched for again with spin–orbit coupling, so its gap with that may be too wide."]}, "run_times": {"relaxation_and_ground_state": ["r²SCAN single point, 45 runs: from 32 s (21 atoms, 48 k-points, light settings) to 7.6 min (42 atoms, 24 k-points, spin-polarised, light settings) on 16 vCPUs, summing to 2.1 h.", "r²SCAN relaxation (21 atoms, 48 k-points, spin-polarised, 12 steps): 6.0 min on 16 vCPUs (Intel Xeon).", "r²SCAN single point with band energies, 4 runs (42 atoms, spin-polarised): from 2.6 min (8 k-points, bands at 13 k-points) to 20 min (48 k-points, bands at 95 k-points) on 16 vCPUs (Intel Xeon), summing to 36 min.", "r²SCAN+SOC single point with band energies (42 atoms, 8 k-points, bands at 13 k-points): 45 min on 16 vCPUs (Intel Xeon).", "Together these used 57 vCPU-hours."]}}